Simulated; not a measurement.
{"formula": "Ba2Sn3O8", "space_group": "C2/m", "property": "point defect", "of": {"defect": "Sb on Sn's site", "site": ["Sn", "2a", 0, 0, 0]}, "method": {"name": "DD-RSH-CAM supercell at one k-point, with the atoms held where r²SCAN left them after a search in PBEsol, and corrected for its size", "program": "VASP 6.6.1, with our DFT code for the band gap and the permittivities, and pydefect 0.10.1 for the correction", "known_error": "Seventeen donors' levels were 0.19 eV from measured ones on average, but the six deeper than 0.1 eV were 0.4 off and the worst 1.7."}, "notes": ["Charges from +1 to −1 were calculated, in a supercell of 65 atoms whose images lie 10.2 Å apart. There, at one mean-value k-point, away from Γ, VASP relaxed twelve defect structures with PBEsol, and then, with r²SCAN, the best at each charge that the defect held. A relaxation stops, often at its first step in the second functional, once it is predicted to gain under 4 meV more in the first or 8 meV in the second, and that gain is counted. One that runs out of steps may have up to 50 meV left. The size correction (after Kumagai and Oba) uses a static permittivity of 9.3 to 10.4 by axis. Of two sites it is on the one that is lowest at a charge of +1, by 0.13 eV in PBEsol. Its other charges were started only there, and on another site its levels may differ.", "VASP then ran DD-RSH-CAM on three of the defect's structures and on the perfect cell, with the atoms held. Those are the states that were stable in r²SCAN or might become so, and the hybrid hasn't tested any other charge. The valence-band top is the perfect cell's highest level, moved by r²SCAN's step from its k-point to the true top, and the gap of 5.5 eV is DD-RSH-CAM's by our DFT code. These values leave out spin–orbit coupling, which hardly changes the ground state's gap. DD-RSH-CAM's share of exact exchange falls from 100% at short range to 28% at long range, which is the inverse of the crystal's electronic permittivity, and is half way between at 0.4 Å.", "Only the nearest neighbours are listed, so longer bonds may be left out.", "The remaining notes are on the crystal's structure and ground state.", "The gap in r²SCAN is typically 20 to 30% too narrow, by our tests."], "caution": "Some of these results are doubtful; see the notes after them.", "values": {"host_band_gap_eV": 5.52, "stable_charges": [1, 0], "further_charges_may_be_stable": true, "transition_levels": [{"charges": "+1/0", "above_valence_band_eV": 5.47, "below_conduction_band_eV": 0.05, "kind": "shallow donor"}]}, "structure": {"cell": {"a": 12.628, "b": 6.49, "c": 5.475, "beta": 110.01}, "sites": [["Ba", "4i", 0.2822, 0, 0.832], ["Sn", "2a", 0, 0, 0], ["Sn", "4h", 0, 0.2594, 0.5], ["O", "4i", 0.0914, 0, 0.4031], ["O", "4i", 0.3966, 0, 0.5215], ["O", "8j", 0.0929, 0.2169, 0.8853]], "relaxed_in": "r²SCAN", "starting_structure": "a calculated one, made by putting other elements into a structure from the Materials Project or the Crystallography Open Database and relaxing it with the learned potential PET-OMat"}, "ground_state": {"method": "r²SCAN", "program": "our DFT code", "energy_above_hull_meV_per_atom": 46, "magnetic_order": "none"}, "notes_on_the_results": {"notes": ["As the Fermi level rises through the gap, the defect's charge goes from +1 to 0. (+1/0) is shallow: no deeper state of its electron was found, and a hydrogen-like model with a calculated band mass of 0.37 free-electron masses binds it by roughly 0.052 eV. No negative state was found to be stable in the gap (but no starting structure put a second electron into the first one's distortion).", "Counting from the valence-band top, the study from r²SCAN's energies, in HSE06's gap of 3.9 eV, has (+1/0) at 3.68 eV. That puts (+1/0) 0.19 eV below HSE06's conduction-band bottom. That study's energy at a charge of 0 isn't plain r²SCAN's, whose self-interaction tends to spread a carrier. The trapped electron's energy is taken from its orbital, as calculated in the same structure without that carrier. Not all of that study's levels are settled.", "At a charge of +1, it has 6 O at 1.98 to 2.04 Å, where Sn had 6 O at 2.06 to 2.11 Å.", "At a charge of −1, DD-RSH-CAM leaves a force of 0.8 eV/Å, net of any in the perfect cell, on an atom of a localised state that misses being stable by 0.05 eV, so that state might gain up to some tenths of an eV by relaxing.", "At a charge of −1 the extra electrons spread widely from each of the search's usual starting structures that settled in PBEsol, whose conduction band lies too low. So four distorted starting structures were relaxed again at a k-point where that band lies 0.63 eV higher. The lowest structure that kept those electrons localised was relaxed in r²SCAN at the usual k-point, and kept them there too.", "A shallow level's depth isn't the hybrid's own, since the model takes its mass and permittivity from the study in r²SCAN. In our tests on nine oxides of Zn, Cd or main-group metals, DD-RSH-CAM's gap was always wider than the measured one, by 0.7 eV on average. So this gap may be too wide, and levels may lie nearer one edge or both than is given."]}, "run_times": {"this_property": ["Our DFT code, r²SCAN DFPT permittivity and Born charges with their ground state (13 atoms, 48 k-points, further k-points of its own for the field's response): 17 s on 4 vCPUs (AMD EPYC 9R45).", "Our DFT code, RPA@r²SCAN dielectric matrix at one q-point with its ground state (13 atoms, 4 k-points, 879 empty bands, 150 eV screening cutoff): 28 s on 16 vCPUs (AMD EPYC).", "Our DFT code, DD-RSH-CAM single point (13 atoms, 48 k-points): 66 s on 16 vCPUs (AMD EPYC).", "Our DFT code, DD-RSH-CAM's screened stand-in single point with band energies (13 atoms, 48 k-points, bands at 3 k-points): 2.7 min on 16 vCPUs (AMD EPYC).", "Our DFT code, r²SCAN single point (13 atoms, 48 k-points): 6 s on 4 vCPUs (AMD EPYC 9R45).", "Our DFT code, HSE06 single point with band energies (13 atoms, 48 k-points, bands at 3 k-points): 82 s on 16 vCPUs (AMD EPYC).", "Our DFT code, r²SCAN single point with band energies (13 atoms, 100 k-points, bands at 4 k-points): 16 s on 4 vCPUs (AMD EPYC).", "Our DFT code, r²SCAN DFPT Γ-point phonons, permittivity and Born charges with their ground state (13 atoms, 48 k-points, further k-points of its own for the field's response): 29 s on 16 vCPUs (AMD EPYC).", "pydefect, finite-size charge corrections, 20 runs: 2 to 3 s each on 4 vCPUs (AMD EPYC), summing to 46 s.", "Its runs, timed or not, include those on the perfect crystal, and the semilocal search for the defect's structures."]}}